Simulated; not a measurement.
{"formula": "C6H10ClN3", "space_group": "C2/c", "property": "Bader charges", "method": {"name": "r²SCAN+rVV10, with Bader's analysis of the density", "program": "our DFT code", "known_error": "In our tests on over 100 crystals, our DFT code's and VASP's mean charges of an element differed by 0.01 e in the median, and by about 0.3 e at most, in perchlorates, where our DFT code's match a calculation with all the electrons."}, "notes": ["Sites are numbered by element in the order of the structure's list, and are given only where an element's atoms differ by 0.05 e or more.", "A Bader charge is not an oxidation state: in a salt it's usually smaller, and in an alloy it also counts how the atoms share the space.", "Our own script averages the atoms' charges, and gives any maximum of the density on a bond between two like atoms of a non-metal or metalloid to those atoms.", "The remaining notes are on the crystal's structure and ground state.", "In a crystal of molecules, the gap in r²SCAN+rVV10 was typically 35 to 45% narrower than by G₀W₀ in our tests."], "values": {"mean_charges_e": {"C": 0.45, "H": 0.2, "N": -1.32, "Cl": -0.77}, "charges_of_unlike_sites_e": {"C1": -0.03, "C2": 0.02, "C3": 0.6, "C4": 1.7, "C5": -0.03, "C6": 0.45, "H1": 0.06, "H2": 0.49, "H3": 0.06, "H4": 0.11, "H5": 0.05, "H6": 0.5, "H7": 0.05, "H8": 0.52, "H9": 0.11, "H10": 0.06, "N1": -1.32, "N2": -1.37, "N3": -1.28}, "mean_basin_volumes_Å3": {"C": 8.6, "H": 5.3, "N": 15.3, "Cl": 35.6}}, "structure": {"cell": {"a": 16.096, "b": 8.464, "c": 11.738, "beta": 107.55}, "sites": [["C", "8f", 0.0882, 0.0554, 0.3756], ["C", "8f", 0.1449, 0.1205, 0.0546], ["C", "8f", 0.1612, 0.0126, 0.9729], ["C", "8f", 0.1915, 0.4645, 0.9408], ["C", "8f", 0.2089, 0.2991, 0.2325], ["C", "8f", 0.2148, 0.1843, 0.1401], ["H", "8f", 0.026, -0.0081, 0.8782], ["H", "8f", 0.0589, 0.4336, 0.8895], ["H", "8f", 0.0886, 0.184, 0.383], ["H", "8f", 0.079, 0.1563, 0.0475], ["H", "8f", 0.097, 0.0247, 0.2894], ["H", "8f", 0.1015, 0.4283, 0.5023], ["H", "8f", 0.1421, 0.3406, 0.2145], ["H", "8f", 0.1509, 0.323, 0.788], ["H", "8f", 0.2308, 0.2436, 0.3209], ["H", "8f", 0.2517, 0.3994, 0.2333], ["N", "8f", 0.1103, 0.4977, 0.4353], ["N", "8f", 0.2042, 0.36, 0.8595], ["N", "8f", 0.2415, 0.0292, 0.4755], ["Cl", "8f", 0.0618, 0.2811, 0.6312]], "relaxed_in": "r²SCAN+rVV10", "starting_structure": "a measured one from the Crystallography Open Database"}, "ground_state": {"method": "r²SCAN+rVV10", "program": "our DFT code", "energy_above_hull_meV_per_atom": 127, "magnetic_order": "none"}, "notes_on_the_results": {"notes": ["The basins leave out 3% of the cell, where the density is under 0.001 electrons per bohr³.", "The remaining notes are on the crystal's structure and ground state.", "Its volume ends 7% smaller than in the measured structure from which it began. The calculation leaves out thermal and zero-point expansion."]}, "run_times": {"this_property": ["Our DFT code, r²SCAN+rVV10 single point with Bader charges (80 atoms, 72 k-points): 80 s on 16 vCPUs (Intel Xeon)."]}}